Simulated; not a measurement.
{"formula": "Ba2IrN2", "space_group": "I4/mmm", "property": "plasma frequency and Fermi velocity", "method": {"name": "r²SCAN", "program": "The DFT code and BoltzTraP2 26.3.1", "known_error": "In our tests on 28 metals, its plasma frequencies missed the measured ones by 13% in the median and were mostly too high, most of all in the magnets Fe and FeSn, at 1.7 and 2.6 times the measured."}, "notes": ["BoltzTraP2 interpolated the bands from 1183 irreducible k-points. The sums over the Fermi surface are at 300 K, without spin–orbit coupling. The plasma frequency is Drude's, unscreened. All electrons are taken to have one mean free path λ, which isn't calculated. Correlations that make electrons heavier are left out.", "These are the figures of the magnetic order that is given, and can change much with that order."], "caution": "The crystal's structure or ground state is in some doubt; see the notes after the results.", "structure": {"cell": {"a": 4.19, "c": 12.852}, "sites": [["Ba", "4e", 0, 0, 0.3592], ["Ir", "2a", 0, 0, 0], ["N", "4e", 0, 0, 0.1426]], "relaxed_in": "r²SCAN", "starting_structure": "a calculated one, made by putting other elements into a structure from the Materials Project or the Crystallography Open Database and relaxing it with the learned potential PET-OMat"}, "values": {"plasma_frequency_eV": 2.08, "rms_fermi_velocity_1e5_m_per_s": 2.56, "resistivity_times_mean_free_path_1e-16_ohm_m2": 32.8, "lowest_plasma_frequency_eV": 2.02, "highest_plasma_frequency_eV": 2.11, "resistivity_times_mean_free_path_along_best_axis_1e-16_ohm_m2": 31.8, "resistivity_times_mean_free_path_along_worst_axis_1e-16_ohm_m2": 34.9, "spin_polarisation_of_current_percent": 34}, "ground_state": {"method": "r²SCAN", "program": "dft", "energy_above_hull_meV_per_atom": 33, "magnetic_order": "ferromagnetic"}, "notes_on_the_results": {"notes": ["The plasma frequency is 2.11 eV in the ab plane and 2.02 along c, with a root mean square of 2.08.", "The resistivity times λ is 31.8 × 10⁻¹⁶ Ω m² in the ab plane and 34.9 along c, with a harmonic mean of 32.8.", "The mean plasma frequency is 1.70 eV for the majority spin and 1.19 eV for the minority spin, which add in squares. In these sums the two spins have 0.35 and 0.22 states per eV and atom, with root-mean-square velocities of 2.67 and 2.37 × 10⁵ m/s. With one relaxation time, the current's spin polarisation is 34%, in favour of the majority spin.", "The remaining notes are on the crystal's structure and ground state.", "DFT often gives a metal weak moments that the real one lacks, so this one's may not be real."]}, "run_times": {"this_property": ["r²SCAN single point with band energies (5 atoms, 800 k-points, bands at 87 k-points, spin-polarised): 20 s on 4 vCPUs (AMD EPYC).", "r²SCAN single point with band energies, 6 runs (5 atoms, 800 k-points, spin-polarised): from 9 s (bands at 180 k-points) to 29 s (bands at 1,183 k-points) on 16 vCPUs (AMD EPYC), summing to 98 s.", "BoltzTraP2, band interpolation and Boltzmann transport, 4 runs (5 atoms, 4 bands): from 3 s (87 irreducible k-points) to 10 s (1,183 irreducible k-points) on 4 vCPUs (AMD EPYC), summing to 22 s.", "Together these used 29 vCPU-minutes."]}}